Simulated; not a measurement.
{"formula": "Fe(SO4)F", "space_group": "P-1", "property": "refractive index and optical absorption", "method": {"name": "r²SCAN+U by independent particles, moved to HSE06's gap, without excitons, local fields, phonons or spin–orbit coupling", "program": "dft", "known_error": "We have no test on magnets, and in our tests on 54 other crystals with direct gaps over 1.2 eV, it missed the refractive index measured below the gap by 3% on average."}, "notes": ["In a magnet one shift for all transitions is crude, and those within an ion's own shell, which colour many such crystals, are missing.", "The onsets share the error of HSE06's gap. In our tests on 44 magnetic insulators of 3d metals, HSE06 missed the measured gap, mostly an edge of absorption, by 0.7 eV on average, and was usually too wide.", "The remaining notes are on the crystal's structure and ground state.", "In our tests on oxides, the gap in r²SCAN with a U missed measured ones by 0.5 eV on average, and was about as often too wide as too narrow.", "r²SCAN+U can choose the wrong magnetic order, or give one to a crystal that really has none."], "structure": {"cell": {"a": 5.185, "b": 5.148, "c": 7.374, "alpha": 68.37, "beta": 68.73, "gamma": 84.44}, "sites": [["Fe", "1a", 0, 0, 0], ["Fe", "1g", 0, 0.5, 0.5], ["S", "2i", 0.3624, 0.0719, 0.262], ["O", "2i", 0.2429, 0.2086, 0.4162], ["O", "2i", 0.2249, 0.1639, 0.1059], ["O", "2i", 0.3409, 0.8458, 0.8421], ["O", "2i", 0.3305, 0.7651, 0.3705], ["F", "2i", 0.0597, 0.3465, 0.7634]], "relaxed_in": "r²SCAN+U (U = 2.5 eV on Fe)", "starting_structure": "a calculated one from the Materials Project"}, "values": {"refractive_index_at_long_wavelengths": 1.75, "electronic_permittivity": 3.07, "refractive_index_at_589_nm": 1.8, "refractive_index_at_589_nm_by_polarisation": {"at 43° from c": 1.75, "at 30° from b": 1.81, "at 42° from a": 1.84}, "birefringence_at_long_wavelengths": 0.061, "birefringence_at_589_nm": 0.084, "abbe_number": 19, "onset_of_direct_absorption_at_1_per_μm_eV": 3.84, "onset_above_band_gap_eV": 0.05, "onset_of_direct_absorption_at_10_per_μm_eV": 3.96, "direct_absorption_at_589_nm_per_μm": 0, "efficiency_of_an_ideal_solar_cell_0.5_μm_thick_by_direct_absorption_percent": 0.2}, "ground_state": {"method": "r²SCAN+U", "program": "dft", "energy_above_hull_meV_per_atom": 0, "magnetic_order": "antiferromagnetic"}, "notes_on_the_results": {"notes": ["Every transition is moved up by 1.13 eV, which makes the least direct gap 3.81 eV, as in HSE06. That is also its band gap, to within 0.02 eV.", "The transition across r²SCAN+U's least direct gap is weak: its Kane energy 2|p|²/m is 0.05 eV, as a mean over polarisations. No transition at that point up to 3.0 eV higher has a mean Kane energy of 1 eV.", "Some polarisation reaches 1 per μm at 3.82 eV, and at 3.92 eV all of them do, a spread of 0.10 eV. The first polarisation lies at 33° from b and the last at 51° from b, 84° apart.", "Up to 11 eV, the mean ε₂, smoothed by 0.1 eV, has peaks of 3.1 at 4.3 eV, 2.3 at 5.5 eV, 1.7 at 6.5 eV and 0.50 at 9.5 eV."]}, "run_times": {"this_property": ["HSE06 single point with band energies (28 atoms, 3×3×3 k-mesh, bands at 10 k-points, spin-polarised): 72 s on 16 vCPUs (AMD EPYC).", "r²SCAN+U single point with independent-particle optics (28 atoms, 120 k-points, 60-point k-mesh for the optics, 203 bands, k·p interpolation between the k-points, spin-polarised): 1.9 min on 16 vCPUs (AMD EPYC).", "r²SCAN+U single point with independent-particle optics (28 atoms, 120 k-points, 1 k-point for the optics, 62 empty bands, spin-polarised): 72 s on 16 vCPUs (AMD EPYC).", "Together these used 68 vCPU-minutes."]}}